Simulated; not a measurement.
{"film": "amorphous In–Ga–Zn oxide (In:Ga:Zn = 2:3:1)", "defect": "an oxygen vacancy", "series": "Oxygen vacancies in amorphous In–Ga–Zn oxide (In:Ga:Zn = 2:3:1), from site to site", "method": "Plane-wave PAW DFT in our DFT code, at the one k-point (¼, ¼, ¼) and at the film's own fixed lattice. r²SCAN found the structures, with the middle of a smooth cutoff at 330 eV in the searches and then at 540 eV. HSE06, DD-PBE0 and HISS are single points at those structures, at 510 eV. DD-PBE0 has 1/ε∞ = 0.282 of exact exchange, by the film's calculated ε∞, and HISS is a double range-separated hybrid. An even number of electrons was relaxed without spin, and then tested for a lower magnetic state in r²SCAN, but in the hybrids only at saddles with a narrow gap. \"HSE06, relaxed\" is no single point, but has each structure converged again in HSE06. At each charge DFT relaxed starting structures about the site, and for a full shell that stayed there a learned potential proposed more. The lowest form at the site was taken, which needn't be the lowest in the cell. Where hops were searched, it then settled, step by step, into any lower minimum that it reaches with its electrons kept, either over less than 0.2 eV or, if that minimum is no hop away, by a way no higher than its lowest hop. Values are for the settled form unless they say otherwise. A vacancy lies at that O site of the perfect film which is left over when all O are matched to those by the least movement, so it can move while trapped electrons stay on some of the same metals. An ionised one often settles at another site, and its main level then includes that move. Annealing, which wasn't done, would let an ionised one find lower sites and the glass close up further about it, and so raise its levels. A formation energy has the Fermi level at the conduction edge, counts O from ½O₂ and H from ½H₂ at rest, and has Kumagai and Oba's correction for a charge's images. A level (q/q′) is the Fermi level at which those charges tie. Levels are counted from the same method's conduction edge in the perfect cell, with its atoms at rest, so a negative one is in the gap and a positive one in the band. That edge is at Γ, from a 2×2×2 mesh. Electrons that spread over more than a quarter of the atoms are the band's, and give no value. Atoms' shares and charges, lengths and harmonic wavenumbers are r²SCAN's. A free energy adds the ideal gas and three modes for each atom that comes or goes, and no other change in the film's vibrations or edges. To see whether the glass itself had relaxed, each full shell's form was undone, with any missing O put back in the best of up to 25 holes. A form one hop away wasn't, and may include such a gain. It's the end of one of the lowest few hops, and others may end lower. In, Ga and Zn count as bonded to O within 2.65, 2.35 and 2.5 Å, and to H within 2.45, 2.2 and 2.25. A bond to O is broken or made if it passes that by 0.15 Å on both sides. Coordinates are in Å from the O, the vacant site, the H or the middle of two H.", "film's_making": "The film is modelled by 8 cubic, periodic and stoichiometric cells of 174 atoms, with no surface and no hydrogen of their own. A learned potential cooled each from a melt, at 10 K/ps from 1,900 to 700 K, at no pressure. r²SCAN relaxed the cells to zero pressure, though a cube keeps a shear stress of about 1 GPa, and aged them: it put a vacancy (neutral, and +2) or a proton at each O, or a hydride beside each metal atom, relaxed, undid that and relaxed again, and kept any form that was over 0.04 eV lower with no O–O or metal–metal bond. A wider search can still find lower ones. A sputtered or ALD film isn't made so, and its structure may differ.", "known_errors": "At 34 sites r²SCAN's search was repeated with twice the effort and another seed. Of their 60 forms, 49 kept their energy within 0.05 eV. Seven came out lower, by up to 0.4 eV (about 30% of r²SCAN's gap), and four higher, by up to 0.75. Forms in five compositions were relaxed again in cells eight times as large, in r²SCAN at the lower cutoff and with no new search. Some bare vacancies then gave their electrons to the band, and fell by 0.4 to 1.5 eV (30% of r²SCAN's gap or more), so the small cell can hold forms that a film wouldn't. They were all three neutral ones whose filled level lay within 0.3 eV of the conduction edge, three of 13 from there to 0.7, and seven of nine at +1 within 0.6, but none of 13 deeper forms. With electrons kept at the defect, 39 levels moved by 0.05 eV (root mean square; 4% of that gap), and 81 formation energies by 0.06, but 20 others, in which more than five atoms move over 0.5 Å, by 0.18 (15%). At the same structures, 16 r²SCAN levels differed in VASP by 0.04 eV, and 40 formation energies by 0.07 (root mean squares; 3 and 5% of the gap). From each method's conduction edge, 29 levels lay on average 0.57 eV higher in r²SCAN than in the RPA with G₀W₀'s edge, and 0.40 higher in HSE06 (19 and 14% of G₀W₀'s gap). DD-PBE0's and HISS's differed from the RPA's by 2 and 5% of it (root mean squares), though their gaps are 17% wider. Where the ionised vacancy barely stays at its site, how far it settles depends on the search. ", "lab_check": "We found no measured thermodynamic level or formation energy of this defect in an amorphous film, so those and their trends with composition are unchecked. In crystalline ZnO, each method makes the vacancy deep, with no stable +1 charge, as is observed. Its filled level's depth there was 32% (1.0 eV) less than its absorption peak's energy in HSE06, which misses our bar of 0.8 eV, and 9 to 11% less in DD-PBE0 and HISS. With no bar set, 53 neutral vacancies' filled levels in amorphous InGaZnO₄ were compared with the mean optical depths of states in two sorts of transistor, which were put down to vacancies only by comparison with DFT. On average HSE06's were 17 and 31% too shallow, DD-PBE0's 36 and 13% too deep, and HISS's within 15%. HSE06's gap of amorphous InGaZnO₄ is 21% under measured ones, and DD-PBE0's and HISS's are 8 to 9% over.", "cell": {"atoms": "In24 Ga36 Zn12 O102", "side_Å": 13.13, "film's_density_g/cm³": 5.81}, "site": "cell 6, site 103 (InGa2), an O that was chosen at random, apart from its cell's others, but its defect then led to a lower form of the cell, in which it needn't be a typical one", "that_O_in_the_perfect_film": {"its_metals_(and_how_many_O_each_has)": "Ga at 1.86 Å (4 O), Ga at 1.95 Å (5 O), In at 2.09 Å (5 O)", "Bader_charge_e": -1.33, "electron's_potential_energy_over_the_mean_at_O_eV": -0.39, "atoms_within_3.5_Å_xyz": "O 0.00 0.00 0.00; Ga 0.08 1.51 1.08; Ga 0.15 -1.94 0.00; In -0.88 0.29 -1.87; O -0.10 -1.73 -2.01; O -1.14 0.91 2.39; O 1.97 -1.99 0.37; Zn -2.15 -0.71 1.93; O -1.15 -2.28 1.56; O 1.64 1.43 2.08; O -2.03 1.94 -1.13; In 2.69 -0.32 1.43; O 0.14 3.16 0.31; O -3.32 0.00 0.52; O 1.31 -1.06 2.99"}, "cell's_gap_eV": {"r²SCAN": 1.59, "HSE06": 2.74, "DD-PBE0": 3.76, "HISS": 3.69, "HSE06, relaxed": 2.79}, "calculated_static_permittivity_in_the_correction": 12.9, "charges": [{"charge": "+2", "starting_structures": "27, of which 6 went to another place or bonding", "film's_change": {"furthest_move": "Ga by 0.93 Å", "move_over_0.5_Å": "1 Ga, 1 In, 3 O and 1 Zn", "bonds_broken": "2 In–O, 1 Ga–O and 1 Zn–O", "bonds_made": "1 In–O, 1 Ga–O and 1 Zn–O"}, "atoms_within_3.5_Å_xyz": "O 0.10 -1.23 -1.55; Ga 0.16 -2.16 0.05; In -1.12 0.39 -1.83; O -2.72 0.01 0.13; O -1.13 0.80 2.38; Ga 0.19 2.07 1.81; O 1.96 -1.99 0.42; Zn -2.22 -0.78 1.79; O -1.07 -2.31 1.53; O 1.84 1.42 1.99; In 2.77 -0.32 1.43; O -2.04 2.08 -1.23; O 0.12 3.26 0.46; O 1.33 -1.10 2.99", "formation_energy_eV": {"r²SCAN": 4.38, "HSE06": 4.56, "DD-PBE0": 5.44, "HISS": 5.44, "HSE06, relaxed": 4.61}, "of_which_the_images'_correction_in_r²SCAN_eV": 0.3, "a_lower_form_one_hop_away": {"hop": "the vacancy moves", "barrier_in_r²SCAN_eV": 0.53, "formation_energy_eV": {"r²SCAN": 3.03, "HSE06": 3.23, "DD-PBE0": 4.14, "HISS": 4.26, "HSE06, relaxed": 3.29}}}, {"charge": "+1", "starting_structures": "6, of which 2 gave electrons to the conduction band", "trapped_electrons": {"of_the_highest_filled_level": "Ga with 3 O has 28% (and gains 0.50 e), In with 5 O has 13% (and gains 0.21 e)", "closest_of_those_metals": "Ga–In at 3.04 Å, against 3.33 in the perfect film"}, "film's_change": {"furthest_move": "In by 0.78 Å", "move_over_0.5_Å": "1 In and 2 O", "bonds_broken": "3 In–O and 1 Ga–O", "bonds_made": "2 In–O"}, "trapped_electrons'_Kohn–Sham_level_eV": {"r²SCAN": -1.16, "HSE06": -1.8, "DD-PBE0": -2.74, "HISS": -2.47, "HSE06, relaxed": -1.73}, "formation_energy_eV": {"r²SCAN": 4.68, "HSE06": 4.8, "DD-PBE0": 5.3, "HISS": 5.54, "HSE06, relaxed": 4.82}, "of_which_the_images'_correction_in_r²SCAN_eV": 0.09}, {"charge": "0", "starting_structures": "36, of which 5 gave electrons to the conduction band", "trapped_electrons": {"of_the_highest_filled_level": "Ga with 3 O has 20% (and gains 0.67 e), In with 4 O has 16% (and gains 0.52 e)", "closest_of_those_metals": "Ga–In at 2.68 Å, against 3.33 in the perfect film"}, "film's_change": {"furthest_move": "O by 0.43 Å", "bonds_broken": "1 In–O and 1 Ga–O", "bonds_made": "1 In–O"}, "atoms_within_3.5_Å_xyz": "Ga 0.10 1.42 0.81; In -0.77 0.42 -1.51; Ga 0.18 -2.18 -0.05; O 0.04 -1.59 -1.82; O -1.08 0.91 2.28; O 1.95 -1.99 0.43; O -1.06 -2.21 1.46; O 1.62 1.43 1.91; Zn -2.14 -0.68 1.89; In 2.77 -0.30 1.44; O 0.12 3.21 0.23; O -2.22 2.02 -1.21; O -3.32 0.02 0.50; O -2.48 -0.59 -2.32; O 1.40 -0.96 3.01", "trapped_electrons'_Kohn–Sham_level_eV": {"r²SCAN": -1.22, "HSE06": -1.91, "DD-PBE0": -2.83, "HISS": -2.53, "HSE06, relaxed": -1.92}, "formation_energy_eV": {"r²SCAN": 3.9, "HSE06": 3.71, "DD-PBE0": 3.77, "HISS": 4.07, "HSE06, relaxed": 3.7}, "a_lower_form_one_hop_away": {"hop": "the vacancy moves", "barrier_in_r²SCAN_eV": 1.23, "formation_energy_eV": {"r²SCAN": 3.09, "HSE06": 2.86, "DD-PBE0": 2.95, "HISS": 3.31, "HSE06, relaxed": 2.85}}}], "level_(+2/0)_from_the_conduction_edge_eV": {"r²SCAN": -0.24, "HSE06": -0.42, "DD-PBE0": -0.84, "HISS": -0.68, "HSE06, relaxed": -0.45}, "that_level_with_the_lower_forms_one_hop_away_eV": {"r²SCAN": 0.03, "HSE06": -0.19, "DD-PBE0": -0.6, "HISS": -0.47, "HSE06, relaxed": -0.22}, "stable_charge_at_the_conduction_edge,_before_any_hop": {"r²SCAN": "0", "HSE06": "0", "DD-PBE0": "0", "HISS": "0", "HSE06, relaxed": "0"}, "those_methods_agree_on_it": true, "levels_with_every_charge_at_the_chosen_site_eV": {"(+2/+1)": {"r²SCAN": 0.29, "HSE06": 0.25, "DD-PBE0": -0.14, "HISS": 0.1, "HSE06, relaxed": 0.21}, "(+1/0)": {"r²SCAN": -0.78, "HSE06": -1.09, "DD-PBE0": -1.53, "HISS": -1.47, "HSE06, relaxed": -1.12}}, "correlation_energy_U_there,_the_second_electron's_level_less_the_first's_eV": {"r²SCAN": -1.08, "HSE06": -1.34, "DD-PBE0": -1.39, "HISS": -1.57, "HSE06, relaxed": -1.34}, "notes": ["Adding this defect and undoing it lowered the cell by 0.51 eV in r²SCAN, so the search began again from the lower cell, in which the chosen O may have moved, and all values are counted from that.", "At charge +1, the program warns of unconfirmed_state in HSE06, DD-PBE0 and relaxed HSE06.", "In r²SCAN, the other charge is the stable one after that hop."], "note_on_the_runs": "A run of rough relaxations has up to four, with the time of all and the steps of the longest.", "run_times": ["rough r²SCAN relaxations of a search, in our DFT code, 85 runs (173 to 174 atoms): 66 to 3,031 s each on 4 vCPUs (AMD EPYC, Intel Xeon).", "relaxations with a learned potential, and not DFT, 5 runs (173 atoms): 5 to 7 s each on one shared H100.", "r²SCAN relaxation and single point, in our DFT code, 7 runs (173 to 174 atoms): 164 to 879 s each on 8 vCPUs (AMD EPYC, Intel Xeon).", "single points in HSE06, DD-PBE0, HISS, with the search for lower states, in our DFT code, 3 runs (173 to 174 atoms): 722 to 1,211 s each on 16 vCPUs (AMD EPYC, Intel Xeon).", "HSE06 relaxation and single point, in our DFT code, 3 runs (173 to 174 atoms): 486 to 731 s each on 16 vCPUs (AMD EPYC, Intel Xeon).", "single points in HSE06, DD-PBE0, HISS, with the search for lower states, in our DFT code (173 atoms): 209 s on one H100.", "HSE06 relaxation and single point, in our DFT code (173 atoms): 70 s on one H100.", "the molecule O₂ in each method, in our DFT code (2 atoms): 42 s on one H200.", "r²SCAN force constants by finite differences, in our DFT code (174 atoms): 279 s on 8 vCPUs (Intel Xeon).", "single points in r²SCAN, HSE06, DD-PBE0, HISS, with the search for lower states, in our DFT code (174 atoms): 3,418 s on 32 vCPUs (AMD EPYC).", "single points in HSE06, with the search for lower states, in our DFT code (174 atoms): 50 s on one H100."]}